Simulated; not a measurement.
{"conductor": "Al3Sc (L12)", "boundary": "Σ5 (310)[001] symmetric tilt boundary", "disorientation_deg": 36.9, "guest": "Cu in place of Sc", "series": ["The resistance that guests add to the Σ5 (310)[001] symmetric tilt boundary of Al3Sc (L12)", "The resistance that Cu adds to conductors' grain boundaries"], "method": "Landauer transmission at zero bias between two semi-infinite perfect crystals, from plane-wave PAW DFT in our DFT code, in r²SCAN, PBEsol and LAK (the meta-GGA of Lebeda, Aschebrock and Kümmel), all on one structure. The junction's potential comes from a slab of 156 atoms, with about 15 Å or more of each crystal, k-points that span 38 Å or more, a Gaussian smearing of 0.1 eV and no search for lower electronic states. Each crystal's potential comes from a bulk run of its own. The plane waves fade out smoothly around 450 eV in r²SCAN, 360 eV in PBEsol and 570 eV in LAK. The conductance per area, G, is averaged over the electrons' energies at 300 K, with the atoms at rest, and is summed over 610 inequivalent k-points in r²SCAN, which the program refined. With G₁ and G₂ the perfect crystals' ballistic conductances, the specific resistance is 1/G − (1/G₁ + 1/G₂)/2, a formula that takes the arriving electrons' directions to be randomised. 1 fΩ m² is 10⁻¹⁵ Ω m². Those sizes and methods are of the cell with 1.89 guests per nm². The clean boundary has the same cutoffs, in its own repeat.", "structure_found_by": "The clean boundary is flat, ordered and at 0 K. 14,203 trials on interatomic potentials, ranked by the learned potential PET-MAD, proposed its forms, at the crystal's own composition. r²SCAN relaxed the best in a periodic bicrystal, whose boundaries are about 15 Å apart, and this is the lowest that ended soundly, or the simplest that ties with it. It was then set between two perfect crystals at r²SCAN's lattice, which were held at the offset of that bicrystal's grains, and r²SCAN relaxed the 21 Å between them again, in a slab with about 7 Å or more of each. At 0.95 guests per nm², a learned potential proposed the guest's sites, r²SCAN relaxed 6 of them, and the lowest sound one was taken. Each denser cell starts from that site in a smaller repeat, with no new search, so it needn't be the lowest form at its coverage, and whether it would form wasn't calculated. Every cell was relaxed as a bicrystal with guests at one of its two boundaries, whose grains could part and slide, and then between perfect crystals as the clean one was. The guests are an ordered array, and not a random one. The dilute guest had no moment over 0.1 μB, so no cell has spin.", "tests": "On 15 ordered grain boundaries in 11 conductors, 25 Å of each crystal in the slab changed the resistance by at most 0.5%. Relaxing a region about 10 Å thicker around each of those boundaries changed its resistance by at most 2%. As a second code, SIESTA with TBtrans repeated 200 of our smaller ordered boundaries in PBEsol, on the same structures and by the same formula. Of those, 95 had a guest, and 183 were drawn at random. It gave no result on 2 more. Our DFT code's whole resistance differed from SIESTA's by a median 1.3%, and by at most 20%. In seven null tests, in which the guest was the host's own atom in a shaken supercell, the resistance came within 1.5% of the clean boundary's, and our margin for a real change is twice that. Without the refined run, what the guests add in the main method moved by a median 0.2% of the clean boundary's resistance, and by at most 3%, in 51 cells of 19 cases. A null test at copper's coherent twin was then 3.6% off, so without that run the margin is 7% at a boundary that reflects under a tenth.", "lab_check": "We found no usable measurement of what a known amount of an impurity adds to a boundary's resistance. On elemental metals' clean boundaries this method missed its lab check, as in earlier studies, since real polycrystals resisted up to several times as much.", "the_dilute_site": {"about": "In r²SCAN, PBEsol and RPBE, on r²SCAN's structures, scaled to each method's lattice, at a fixed length and at 0 K. A negative energy favours the boundary over the guest's lowest such site in the bulk. In 20 tests, twice the area moved such an energy by about 0.04 eV on average (3 to 6% of the mean size), and by 0.2 eV at most. The lab check above isn't of these energies.", "sort": "in place of Sc", "distance_from_the_boundary's_plane_A": 0.83, "segregation_energy_eV": {"r²SCAN": -1.01, "PBEsol": -0.91, "RPBE": -0.8}}, "by_coverage": [{"guests_per_nm2": 0.95, "guests'_spacing_along_their_rows_and_between_those_A": [8.2, 12.9], "doubts": ["Some of these results are doubtful; see the notes after them."], "results": {"r²SCAN": {"specific_resistance_fOhm_m2": 2.11, "conductance_per_fOhm_m2": 0.2608, "perfect_crystal's_ballistic_conductance_per_fOhm_m2": 0.579, "percent_of_channels_reflected": 54.9, "program's_estimate_of_the_k_sum's_error_in_the_conductance_percent": 0.7}, "PBEsol": {"specific_resistance_fOhm_m2": 2.07, "conductance_per_fOhm_m2": 0.2639, "perfect_crystal's_ballistic_conductance_per_fOhm_m2": 0.581, "percent_of_channels_reflected": 54.6, "program's_estimate_of_the_k_sum's_error_in_the_conductance_percent": 0.7}, "LAK": {"specific_resistance_fOhm_m2": 2.12, "conductance_per_fOhm_m2": 0.2598, "perfect_crystal's_ballistic_conductance_per_fOhm_m2": 0.578, "percent_of_channels_reflected": 55.0, "program's_estimate_of_the_k_sum's_error_in_the_conductance_percent": 0.7}}, "clean_boundary's_specific_resistance_fOhm_m2": {"r²SCAN": 1.79, "PBEsol": 1.76, "LAK": 1.81}, "added_resistance_fOhm_m2": {"r²SCAN": 0.32, "PBEsol": 0.31, "LAK": 0.31}, "added_as_percent_of_the_clean": {"r²SCAN": 18, "PBEsol": 18, "LAK": 17}, "agreement": "All 3 methods with a value have it raise the resistance, by 17% to 18%.", "in_r²SCAN": {"guest's_neighbours_within_1.25_times_its_shortest_bonds_A": {"Al": [2.47, 2.48, 2.48, 2.54, 2.54, 2.65, 2.65, 3.07], "Sc": [2.84]}, "widening_over_the_clean_boundary_A": 0.01, "grains'_slide_from_the_start_A": 0.07, "largest_change_in_a_distance_under_3.5_A_from_the_start_A": 0.02, "guest's_Bader_charge_e": "left out, as the program doubted its basins"}, "notes_on_the_results": {"doubts": ["In r²SCAN and PBEsol and LAK this cell or the clean one lacks the second, refined self-consistent run, so their difference is less sure."]}}, {"guests_per_nm2": 1.89, "guests'_spacing_along_their_rows_and_between_those_A": [4.1, 12.9], "doubts": ["Some of these results are doubtful; see the notes after them."], "results": {"r²SCAN": {"specific_resistance_fOhm_m2": 2.5, "conductance_per_fOhm_m2": 0.2368, "perfect_crystal's_ballistic_conductance_per_fOhm_m2": 0.579, "percent_of_channels_reflected": 59.1, "program's_estimate_of_the_k_sum's_error_in_the_conductance_percent": 0.7}, "PBEsol": {"specific_resistance_fOhm_m2": 2.44, "conductance_per_fOhm_m2": 0.2401, "perfect_crystal's_ballistic_conductance_per_fOhm_m2": 0.581, "percent_of_channels_reflected": 58.7, "program's_estimate_of_the_k_sum's_error_in_the_conductance_percent": 0.7}, "LAK": {"specific_resistance_fOhm_m2": 2.51, "conductance_per_fOhm_m2": 0.2357, "perfect_crystal's_ballistic_conductance_per_fOhm_m2": 0.577, "percent_of_channels_reflected": 59.1, "program's_estimate_of_the_k_sum's_error_in_the_conductance_percent": 0.6}}, "clean_boundary's_specific_resistance_fOhm_m2": {"r²SCAN": 1.79, "PBEsol": 1.76, "LAK": 1.81}, "added_resistance_fOhm_m2": {"r²SCAN": 0.7, "PBEsol": 0.68, "LAK": 0.7}, "added_as_percent_of_the_clean": {"r²SCAN": 39, "PBEsol": 39, "LAK": 39}, "agreement": "All 3 methods with a value have it raise the resistance, by 39%.", "in_r²SCAN": {"guest's_neighbours_within_1.25_times_its_shortest_bonds_A": {"Al": [2.44, 2.47, 2.47, 2.55, 2.55, 2.76, 2.76, 3.0], "Sc": [2.89]}, "widening_over_the_clean_boundary_A": 0.0, "grains'_slide_from_the_start_A": 0.18, "largest_change_in_a_distance_under_3.5_A_from_the_start_A": 0.2, "guest's_Bader_charge_e": "left out, as the program doubted its basins"}, "notes_on_the_results": {"doubts": ["In r²SCAN and PBEsol and LAK this cell or the clean one lacks the second, refined self-consistent run, so their difference is less sure."]}}], "the_boundary": {"about": "In r²SCAN, for the clean boundary in the periodic bicrystal. A bond joins unlike atoms within 3.61 Å. An atom is disturbed if its neighbours lie, as a root mean square, over a tenth of the shortest bond from their places in either grain.", "lattice_constants_A": [4.087, 4.087, 4.087], "energy_J_m2": 0.948, "excess_volume_A3_per_A2": 0.36, "repeat's_area_A2": 52.8, "the_boundary's_plane_is": "no mirror or glide plane", "disturbed_atoms_per_nm2": 36.0, "net_bonds_missing_per_nm2": 7.6, "shortest_distances_A": {"bicrystal": {"Al–Al": 2.54, "Al–Sc": 2.85, "Sc–Sc": 3.39}, "bulk": {"Al–Al": 2.89, "Al–Sc": 2.89, "Sc–Sc": 4.09}}}, "structure_at_1.89_guests_per_nm2": {"guest's_place_among_the_atoms_between_counted_from_0": 27, "repeat_in_the_plane_A": [[4.0866, 0.0, 0.0], [0.0, 12.923, 0.0]], "lower_crystal": {"fills_the_heights_below_A": 4.2, "vectors_A": [[4.0866, 0.0, 0.0], [0.0, 12.923, 0.0], [0.0, -3.8769, 1.2923]], "atoms_A": [["Sc", 3.065, 8.664, 7.108], ["Al", 5.108, 6.725, 7.754], ["Al", 5.108, 9.31, 9.046], ["Al", 3.065, 7.371, 9.692]]}, "atoms_between_A": [["Al", 3.065, 9.954, 4.529], ["Sc", 3.065, 3.501, 4.535], ["Al", 1.022, 8.015, 5.185], ["Al", 1.022, 1.562, 5.177], ["Al", 3.065, 6.088, 5.829], ["Sc", 3.065, 12.551, 5.812], ["Al", 1.022, 4.153, 6.471], ["Al", 1.022, 10.605, 6.462], ["Al", 3.065, 2.214, 7.121], ["Sc", 3.065, 8.655, 7.146], ["Al", 1.022, 0.288, 7.75], ["Al", 1.022, 6.717, 7.772], ["Al", 3.065, 11.266, 8.374], ["Sc", 3.065, 4.789, 8.395], ["Al", 1.022, 9.297, 9.053], ["Al", 1.022, 2.884, 9.1], ["Sc", 3.065, 0.932, 9.705], ["Al", 3.065, 7.313, 9.867], ["Al", 1.022, 11.918, 10.31], ["Al", 1.022, 5.495, 10.41], ["Sc", 3.065, 9.994, 10.872], ["Al", 3.065, 3.576, 11.043], ["Al", 1.022, 8.034, 11.678], ["Al", 1.022, 1.539, 11.69], ["Al", 3.065, 12.464, 12.325], ["Al", 1.022, 4.05, 12.692], ["Al", 1.022, 10.604, 12.771], ["Cu", 3.065, 5.032, 13.667], ["Sc", 3.065, 2.148, 13.843], ["Al", 1.022, 6.53, 13.913], ["Sc", 3.065, 8.688, 14.017], ["Al", 1.022, 0.093, 14.054], ["Al", 1.022, 4.088, 15.261], ["Al", 1.022, 10.55, 15.392], ["Al", 3.065, 12.511, 15.821], ["Al", 3.065, 6.145, 15.841], ["Al", 1.022, 7.983, 16.32], ["Sc", 1.021, 1.521, 16.554], ["Al", 3.065, 9.811, 17.015], ["Al", 3.065, 3.459, 17.043], ["Al", 1.021, 11.838, 17.795], ["Sc", 1.022, 5.399, 17.834], ["Al", 3.065, 7.326, 18.42], ["Al", 3.065, 0.848, 18.437], ["Sc", 1.022, 9.239, 19.064], ["Al", 1.022, 2.797, 19.086], ["Al", 3.065, 11.191, 19.7], ["Al", 3.065, 4.738, 19.737], ["Sc", 1.022, 0.201, 20.368], ["Al", 1.022, 6.68, 20.382], ["Al", 3.065, 2.145, 21.023], ["Al", 3.065, 8.612, 21.018], ["Al", 1.022, 10.551, 21.665], ["Sc", 1.022, 4.085, 21.672], ["Al", 3.065, 12.481, 22.319], ["Al", 3.065, 6.024, 22.313], ["Al", 1.022, 1.498, 22.967], ["Sc", 1.022, 7.969, 22.968], ["Al", 3.065, 3.436, 23.612], ["Al", 3.065, 9.904, 23.611], ["Al", 1.022, 5.373, 24.256], ["Sc", 1.022, 11.837, 24.263], ["Al", 3.065, 7.311, 24.904], ["Al", 3.065, 0.852, 24.901]], "upper_crystal": {"fills_the_heights_above_A": 25.234, "vectors_A": [[-4.0866, 0.0, 0.0], [0.0, -12.923, 0.0], [0.0, 3.8769, 1.2923]], "atoms_A": [["Sc", 1.022, 4.08, 21.681], ["Al", -1.022, 6.019, 22.327], ["Al", -1.022, 3.434, 23.619], ["Al", 1.022, 5.373, 24.265]]}}, "run_times": ["r²SCAN relaxation between two leads, in our DFT code (108 atoms): 12 s on one H200.", "r²SCAN relaxation of a bicrystal and its third vector, in our DFT code, 2 runs (88 to 176 atoms): 15 to 33 s each on one H100.", "r²SCAN relaxation of a bicrystal and its third vector, in our DFT code, 2 runs (88 to 176 atoms): 22 to 72 s each on 32 vCPUs (AMD EPYC).", "r²SCAN relaxation between two leads, in our DFT code, 2 runs (108 to 216 atoms): 12 to 17 s each on one H100.", "r²SCAN transmission in our DFT code, 3 runs (156 to 312 atoms): 89 to 281 s each on one H100.", "PBEsol transmission in our DFT code, 3 runs (156 to 312 atoms): 62 to 237 s each on one H100.", "LAK transmission in our DFT code, 3 runs (156 to 312 atoms): 126 to 408 s each on one H100."]}